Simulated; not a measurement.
{"formula": "Rb2UOS3", "space_group": "Immm", "property": "effective masses", "method": {"name": "r²SCAN+rVV10 without spin–orbit coupling or phonons, as the bare bands' conductivity masses, averaged over each edge's carriers at 300 K", "program": "The DFT code and BoltzTraP2 26.3.1"}, "notes": ["A carrier's mass is the harmonic mean over directions.", "The distance to the next band is the least at one k-point, among the states within 0.1 eV of the edge.", "Values are capped at 50 mₑ. A heavier mass is only rough, and the interpolation's noise can make it far too light.", "In reality an actinide's 5f bands are much changed by spin–orbit coupling and by correlation, which are left out, so the figures for any edge that is made of them are only a rough guide.", "Coordinates of k are in the reciprocal axes of the conventional cell.", "The remaining notes are on the crystal's structure and ground state.", "With spin–orbit coupling a gap in r²SCAN+rVV10 is usually too narrow, so it needn't be nearer the real one than the gap without."], "caution": "Some of these results are doubtful; see the notes after them.", "structure": {"cell": {"a": 4.182, "b": 5.269, "c": 16.97}, "sites": [["Rb", "4i", 0, 0, 0.3444], ["U", "2a", 0, 0, 0], ["O", "2b", 0, 0.5, 0.5], ["S", "2d", 0.5, 0, 0.5], ["S", "4i", 0, 0, 0.1462]], "relaxed_in": "r²SCAN+rVV10", "starting_structure": "a calculated one from the Alexandria database"}, "values": {"electron_mass_mₑ": 6.6, "electron_masses_by_direction_mₑ": {"along b": 3.5, "along a": 5.8, "along c": "over 50"}, "electron_density_of_states_mass_mₑ": 9.6, "effective_density_of_conduction_states_at_300_K_per_cm3": 7.5e+20, "conduction_bottom_at": "zone-boundary point k = (0.5, 0.5, 0)", "distance_to_the_next_conduction_band_eV": 0.0, "hole_mass_mₑ": 1.3, "hole_masses_by_direction_mₑ": {"along b": 0.47, "along a": 11, "along c": 36}, "hole_density_of_states_mass_mₑ": 3.8, "effective_density_of_valence_states_at_300_K_per_cm3": 1.9e+20, "valence_top_at": "zone-boundary point k = (0.5, 0.5, 0)", "distance_to_the_next_valence_band_eV": 0.51}, "ground_state": {"method": "r²SCAN+rVV10", "program": "dft", "energy_above_hull_meV_per_atom": 44, "magnetic_order": "none"}, "notes_on_the_results": {"notes": ["Electrons, whose edge lies at the zone-boundary point k = (0.5, 0.5, 0): 3.55 mₑ along b, 5.78 along a and 7600 along c, with a harmonic mean of 6.59. Their density-of-states mass, with all bands and valleys, is 9.60 mₑ. At the edge's own wavevector, the next band lies 0.03 eV higher. Among the states within 0.1 eV of the edge, that vertical distance falls to zero.", "The remaining notes are on the crystal's structure and ground state.", "At its size, the gap in r²SCAN+rVV10 is typically 20 to 40% too narrow, by our tests, and can be under half the real one."], "on_the_method": {"known_error": "We have no test on bands as narrow as its electrons', whose masses depend strongly on the functional, and whose real carriers often hop as small polarons."}}, "run_times": {"this_property": ["r²SCAN+rVV10 single point with band energies, 2 runs (7 atoms, 120 k-points): 14 s (bands at 1 k-point) and 16 s (bands at 59 k-points) on 4 vCPUs (Intel Xeon).", "r²SCAN+rVV10 single point with band energies, 5 runs (7 atoms, 120 k-points): from 4 s (bands at 256 k-points) to 16 s (bands at 260 k-points) on 16 vCPUs, summing to 53 s.", "BoltzTraP2, band interpolation and Boltzmann transport (7 atoms, 6 bands, 796 irreducible k-points): 27 s on 4 vCPUs (AMD EPYC).", "Together these used 18 vCPU-minutes."]}}